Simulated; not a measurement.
{"formula": "CdAs", "space_group": "Pbca", "property": "Bader charges", "method": {"name": "r²SCAN, with Bader's analysis of the density", "program": "our DFT code", "known_error": "In our tests on over 100 crystals, our DFT code's and VASP's mean charges of an element differed by 0.01 e in the median, and by about 0.3 e at most, in perchlorates, where our DFT code's match a calculation with all the electrons."}, "notes": ["A Bader charge is not an oxidation state: in a salt it's usually smaller, and in an alloy it also counts how the atoms share the space.", "Our own script averages the atoms' charges, and gives any maximum of the density on a bond between two like atoms of a non-metal or metalloid to those atoms."], "caution": "The crystal's structure or ground state is in some doubt; see the notes after the results.", "structure": {"cell": {"a": 6.038, "b": 7.852, "c": 8.086}, "sites": [["Cd", "8c", 0.0456, 0.1301, 0.1383], ["As", "8c", 0.1331, 0.5648, 0.9047]], "relaxed_in": "r²SCAN", "starting_structure": "a calculated one from the Materials Project"}, "values": {"mean_charges_e": {"Cd": 0.54, "As": -0.54}, "mean_basin_volumes_Å3": {"Cd": 21.6, "As": 26.3}}, "ground_state": {"method": "r²SCAN", "program": "our DFT code", "energy_above_hull_meV_per_atom": 11, "magnetic_order": "none"}, "notes_on_the_results": {"notes": ["The remaining notes are on the crystal's structure and ground state.", "In r²SCAN, a gap as narrow as this crystal's is often half the real one, or less."]}, "run_times": {"this_property": ["Our DFT code, r²SCAN single point with Bader charges (16 atoms, 96 k-points): 39 s on 4 vCPUs (AMD EPYC)."]}}